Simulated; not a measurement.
{"formula": "MgGa4Al", "space_group": "C2/m", "property": "orbital make-up of the electronic states", "method": {"name": "r²SCAN, with Löwdin's projections of the states", "program": "our DFT code", "known_error": "In our tests on 61 crystals, our DFT code and VASP agreed within 0.05 eV on a centre and 1 point on a share nine times in ten, but another choice of orbitals often changes a share by 10 to 60% of itself, and typically moves a centre by 0.1 eV, or by 0.3 for an early metal's d and 0.7 for a metal's p."}, "notes": ["Our DFT code projects the states on free atoms' orbitals, made orthogonal by Löwdin's method, and our own script averages over energy, so counts and shares are approximate.", "A shell's centre is the mean energy of the middle 80% of its filled states, over all its element's atoms, and its marks are the means around their 10% and 90% points. Its count includes its share of the bonds, so a formally empty shell has one too.", "Energies are from the Fermi level, and states are counted down to −17 eV. A shell may have gaps between its marks, so its centre is a mean and needn't be a level. Weight in a distant band can pull a mark far out, and the centre too.", "Densities of states are of both spins, and are converged to about 5%, except beside narrow peaks and in dips. Those at the Fermi level are averaged over about 0.1 eV, so beside a steep edge they take in its tail.", "The rest of the states lies in shells that aren't named, such as most elements' outer s, or in no orbital, as between the atoms. Most metals' empty p shells aren't projected on, so their neighbours' counts and shares take in part of that weight."], "caution": "The crystal's structure or ground state is in some doubt; see the notes after the results.", "structure": {"cell": {"a": 10.783, "b": 3.902, "c": 6.052, "beta": 121.43}, "sites": [["Mg", "2a", 0, 0, 0], ["Ga", "4i", 0.3409, 0, 0.1264], ["Ga", "4i", 0.3469, 0, 0.5819], ["Al", "2c", 0, 0, 0.5]], "relaxed_in": "r²SCAN", "starting_structure": "a calculated one from the Alexandria database"}, "values": {"filled_shells": {"Ga 4s": {"electrons_per_atom": 1.2, "centre_eV": -5.87, "lower_mark_eV": -10.0, "upper_mark_eV": -1.4}, "Ga 4p": {"electrons_per_atom": 2.2, "centre_eV": -3.73, "lower_mark_eV": -8.5, "upper_mark_eV": -0.6}, "Al 3p": {"electrons_per_atom": 1.9, "centre_eV": -4.68, "lower_mark_eV": -9.4, "upper_mark_eV": -0.8}}, "states_at_the_fermi_level_per_eV_per_atom": 0.34, "mean_states_per_eV_per_atom_in_ranges_from_the_fermi_level": {"−1.5 to 0 eV": 0.36, "−0.3 to 0 eV": 0.35, "0 to 0.3 eV": 0.34, "0 to 1.5 eV": 0.36}, "shares_at_the_fermi_level_percent": {"Ga 4p": 63, "Ga 4s": 16, "Al 3p": 10, "the rest": 11}, "states_at_the_fermi_level_per_eV_per_atom_of_its_element": {"Ga 4s": 0.08, "Ga 4p": 0.32, "Al 3p": 0.22}}, "ground_state": {"method": "r²SCAN", "program": "our DFT code", "energy_above_hull_meV_per_atom": 109, "magnetic_order": "none"}, "notes_on_the_results": {"notes": ["Within 1.5 eV of the Fermi level the density of states, per eV and atom and averaged over about 0.1 eV, is highest (0.38) at +0.85 eV. Within 1.5 eV of the Fermi level it is lowest (0.34) at +0.05 eV.", "The remaining notes are on the crystal's structure and ground state.", "The crystal's relaxation moved far from the starting structure."]}, "run_times": {"this_property": ["Our DFT code, r²SCAN single point with density of states (6 atoms, 10×10×10 k-mesh, 18×18×18 k-mesh for the density of states): 44 s on 16 vCPUs (Intel Xeon)."]}}